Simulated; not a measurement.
{"formula": "Na2Fe3F8", "space_group": "C2/m", "property": "refractive index and optical absorption", "method": {"name": "r²SCAN+U by independent particles, moved to HSE06's gap, without excitons, local fields, phonons or spin–orbit coupling", "program": "dft", "known_error": "We have no test on magnets, and in our tests on 54 other crystals with direct gaps over 1.2 eV, it missed the refractive index measured below the gap by 3% on average."}, "notes": ["In a magnet one shift for all transitions is crude, and those within an ion's own shell, which colour many such crystals, are missing.", "The onsets share the error of HSE06's gap. In our tests on 44 magnetic insulators of 3d metals, HSE06 missed the measured gap, mostly an edge of absorption, by 0.7 eV on average, and was usually too wide.", "The remaining notes are on the crystal's structure and ground state.", "In our tests on five chlorides and bromides, the gap in r²SCAN with a U was up to 1.5 eV too narrow. We have tested no fluoride, whose gap may be several eV too narrow.", "r²SCAN+U can choose the wrong magnetic order, or give one to a crystal that really has none."], "caution": "Some of these results are doubtful; see the notes after them.", "values": {"refractive_index_at_long_wavelengths": 1.45, "electronic_permittivity": 2.09, "refractive_index_at_589_nm": 1.46, "refractive_index_at_589_nm_by_polarisation": {"perpendicular to the bc plane": 1.44, "along c": 1.46, "along b": 1.47}, "birefringence_at_long_wavelengths": 0.021, "birefringence_at_589_nm": 0.024, "abbe_number": 59, "onset_of_direct_absorption_at_1_per_μm_eV": 4.5, "onset_above_band_gap_eV": 1.32, "onset_of_direct_absorption_at_10_per_μm_eV": 7.88, "direct_absorption_at_589_nm_per_μm": 0, "efficiency_of_an_ideal_solar_cell_0.5_μm_thick_by_direct_absorption_percent": 0.1}, "structure": {"cell": {"a": 11.169, "b": 6.408, "c": 5.314, "beta": 111.97}, "sites": [["Na", "4i", 0.2809, 0, 0.842], ["Fe", "2a", 0, 0, 0], ["Fe", "4h", 0, 0.2597, 0.5], ["F", "4i", 0.1049, 0, 0.4221], ["F", "4i", 0.3996, 0, 0.5845], ["F", "8j", 0.1114, 0.2168, 0.8975]], "relaxed_in": "r²SCAN+U (U = 2.5 eV on Fe)", "starting_structure": "a guess, made by putting other elements into a known structure and scaling its cell"}, "ground_state": {"method": "r²SCAN+U", "program": "dft", "energy_above_hull_meV_per_atom": 33, "magnetic_order": "ferromagnetic", "kind_of_order_is_decided_in_this_method": false}, "notes_on_the_results": {"notes": ["Every transition is moved up by 0.62 eV, which makes the least direct gap 3.48 eV, as in HSE06. The band gap in HSE06 is 3.19 eV, and without a phonon or the flip of a spin nothing is absorbed between the two.", "The transition across r²SCAN+U's least direct gap, at Γ, is forbidden or nearly so: its Kane energy 2|p|²/m is under 0.01 eV. No transition at that point up to 3.0 eV higher has a mean Kane energy of 1 eV.", "Direct absorption that is under 1 per μm, but can still matter in a thick piece, begins at the least direct gap of 3.48 eV.", "Some polarisation reaches 1 per μm at 3.97 eV, but from 4.05 to 4.48 eV none does, and only at 6.44 eV do they all. The first polarisation lies at 16° from c and the last at 32° from a, 84° apart. In between, the strongest absorption falls back to 0.18 per μm, at 4.14 eV.", "Up to 10 eV, the mean ε₂, smoothed by 0.1 eV, has peaks of 0.14 at 4.6 eV and 1.5 at 9.3 eV.", "Sunlight (AM1.5G) offers 1.1 mA/cm² above the band gap of 3.19 eV, of which a film 500 nm thick on a mirror, with no reflection at its front, absorbs 0.0 by direct transitions. With only the radiative loss of a perfect absorber with that gap, a film's efficiency would be 0.1%.", "A weaker band lies below the main absorption, and the onset at 1 per μm may be either's.", "The remaining notes are on the crystal's structure and ground state.", "The magnetic order is undecided, since the lowest states are too close to rank with confidence.", "The gap depends on the order: in r²SCAN+U and on the same k-points, another state, with opposed spins and no net moment, has a gap that is 0.18 eV wider."]}, "run_times": {"this_property": ["HSE06 single point with band energies (13 atoms, 48 k-points, bands at 3 k-points, spin-polarised): 1.7 min on 16 vCPUs (Intel Xeon).", "r²SCAN+U single point with independent-particle optics (13 atoms, 216 k-points, 121 bands, k·p interpolation between the k-points, spin-polarised): 54 s on 16 vCPUs (Intel Xeon).", "r²SCAN+U single point with independent-particle optics (13 atoms, 216 k-points, 1 k-point for the optics, 36 empty bands, spin-polarised): 44 s on 16 vCPUs (Intel Xeon).", "Together these used 53 vCPU-minutes."]}}